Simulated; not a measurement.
{"property": "core-level binding energies and their shifts (XPS)", "surface": "bare Co(0001)", "species": "aniline (aniline), adsorbed whole. 4 of its C are each bonded to 1 Co of the surface; its N is bonded to 1 Co of the surface.", "structure_from": "r²SCAN+rVV10 in our DFT code relaxed it, after a search with a learned potential. It's the lowest structure found in which the adsorbate stays whole, and its reactions, which may lead lower, weren't searched for. In that functional it lies at -2.08 eV from the clean slab and the free adsorbate.", "series": ["Core levels after adsorption of ammonia and the primary amines, RNH2, on bare Co(0001), changing the group R", "Core levels after adsorption of substituted benzenes on bare Co(0001), changing the substituent", "Core levels after adsorption of aniline on the close-packed faces of bare metals, changing the metal", "Core levels after adsorption of aniline on the metals, nitrides and oxides that meet in selective deposition, changing the surface"], "slab": "The slab was cut from the bulk crystal, with 4 atomic layers. The lowest 2 are held at the bulk's places. Here its cell has 64 Co, N, 6 C and 7 H in all, on 0.84 nm², which makes 1.19 of the added species per nm².", "definition": "A binding energy is the energy that takes one electron out of that atom's core shell, with the other electrons relaxed and the nuclei held, as in the main line of an X-ray photoelectron spectrum (XPS). It counts from the Fermi level. For a shift from a gas, the clean face's work function is added. A shift is this line less the other, so that a positive one is a higher binding energy. Its initial-state part is the change in the depth of the shell's Kohn–Sham level without a hole, and its final-state part is the rest, which is negative where the hole is better screened. Satellites, multiplets and vibrations are left out.", "method": "Plane-wave PAW DFT in VASP 6.6.1, in r²SCAN, RPBE and PBEsol, all on that one structure, with a cutoff of 450 eV, real-space projectors, Gaussian smearing of 0.15 eV, a shifted 3×3 mesh, and the Coulomb kernel cut off across the vacuum. The PAW files are Co, N_GW, C and H. Each energy is the difference of two self-consistent total energies, with and without the hole (ΔSCF). The hole is spherical and has no spin, and the rest of the core is frozen. The runs are spin-polarised, with a free moment. The electron goes to the Fermi level. Our own classical correction, for a charge and its mirror image with the calculated dipole, takes out the repulsion of the hole's periodic images. Charges are Bader's, from critic2, and count the hole's own. They're only a rough guide to a shift, since a hole makes its atom's basin swell, and the border between two atoms of one element moves easily. So a species' gain of Bader electrons overstates what the hole draws from the slab, most of all where its atom is bonded to the surface. A bond here is a distance within about 0.4 Å of the sum of two covalent radii.", "scale": "The calculation gives only differences, so each functional is made to match one measured line of each element, which no shift depends on: N 1s at 405.52 eV in NH3 gas (as given by Jana and Herbert, 2023); C 1s at 290.84 eV in CH4 gas (as given by Wang and Chong, 2025); Co 2p3/2 at 778.06 eV from the Fermi level in CoTe₂ (as given by Shelke et al., 2025).", "known_errors": "Our lab check was on faces of metals, clean and with atoms or small molecules. r²SCAN missed 19 measured shifts of the substrate's own top atoms by 0.07 eV on average, or 20% of their mean size (RPBE by 0.06 eV and PBEsol by 0.06 eV), and by 0.1 at most, and had the right sign in 15 of the 15 of 0.2 eV or more. It missed 34 binding energies by 0.20 eV on average, or 0.05% (RPBE by 0.26 eV and PBEsol by 0.27 eV), and by 0.7 at most. In a change of those from one species or surface to another it missed by 0.29 eV, or 23% of the changes' mean size. That met our own marks. It had no case like this one, with such a species on this sort of substrate, so these values' errors may be larger. The scale of Co is set in a metallic crystal, and carries over to other materials less well. On such scales r²SCAN's binding energies of gases were off from measurements by -0.1 to +0.1 eV for Sn, -1.2 to -0.3 eV for Ti, -1.1 to -0.3 eV for Cr, +0.3 to +0.4 eV for Fe and +0.2 to +0.9 eV for Co (at most 0.3%), and no other element was tested. A distance between such a line and another element's has that error too, and shifts between like compounds should be surer. On the molecules by which we chose the PAW files, r²SCAN's shifts differed on average from those of all-electron PySCF, whose whole core relaxes, by 0.04 eV for N (1%; 8 molecules; 0.02 eV in the final-state part alone), 0.05 eV for C (1%; 10 molecules; 0.03 eV in the final-state part alone) and 0.04 eV for Co (5%; 2 molecules; 0.17 eV in the final-state part alone). In tests on Al, Cu or Ru, a line moved by 0.02 eV on average and 0.07 at most with the holes twice as far apart, at the same coverage (6 holes, in PBEsol); by 0.01 eV on average and 0.02 at most with a finer k-mesh (6 holes, in PBEsol); by 0.04 eV on average and 0.14 at most with a cutoff of 600 eV and exact projectors (6 holes, in r²SCAN). At the top of a tall species the holes' distance moved one by 0.11 eV. No thicker slab of a metal was tested. No shift of a surface species from a free molecule was checked against measurements, and such a one also has the error of the face's vacuum level. The lines are for this coverage, and include the field of the species in the other cells. In three PBEsol tests outside metals, a quarter of the coverage moved a line by 0.14 to 0.37 eV, or 14 to 27% of the species' change to the vacuum level. A line also depends on its structure: bonds 0.02 Å shorter moved one molecule's Hf 4f by 0.22 eV.", "substrate": {"about": "Its own lines are of a hole in a supercell of 36 atoms of the bulk crystal, at the slab's calculated lattice. The scales' crystals have lattices of their own, so even a pure metal's line can differ a little from the one that sets its scale.", "binding_energy_eV": {"Co 2p3/2": {"r²SCAN": 778.42, "RPBE": 778.29, "PBEsol": 778.35}}, "clean_face's_work_function_eV": {"r²SCAN": 5.01, "RPBE": 4.78, "PBEsol": 5.1}, "work_function_with_the_species_in_r²SCAN_eV": 3.17}, "lines": [{"line": "N 1s", "atom": "N1", "which_is": "N in aniline, bonded to 2 H and C, and to Co of the surface", "atoms_like_it_with_itself": 1, "bond_lengths_ang": {"H": [1.01, 1.01], "C": [1.41], "surface Co": [2.14]}, "height_over_the_clean_face's_outermost_heavy_atom_ang": 2.3, "binding_energy_eV": {"r²SCAN": 400.42, "RPBE": 400.37, "PBEsol": 400.38}, "shifts": [{"from": "free aniline's N bonded to 2 H and C", "eV": {"r²SCAN": 0.15, "RPBE": -0.05, "PBEsol": 0.18}, "initial-state_part_in_r²SCAN_eV": 2.84, "final-state_part_in_r²SCAN_eV": -2.69}], "in_r²SCAN": {"bader_charge_without_and_with_the_hole_e": [-1.27, -1.3], "species'_gain_of_bader_electrons_with_the_hole": 0.66, "correction_for_the_hole's_images_already_included_eV": -0.01}}, {"line": "C 1s", "atom": "C2", "which_is": "C in aniline, bonded to H and 2 C, and to Co of the surface", "atoms_like_it_with_itself": 3, "bond_lengths_ang": {"H": [1.08], "C": [1.42, 1.44], "surface Co": [2.04]}, "height_over_the_clean_face's_outermost_heavy_atom_ang": 2.2, "binding_energy_eV": {"r²SCAN": 284.47, "RPBE": 284.5, "PBEsol": 284.57}, "shifts": [{"from": "free aniline's C bonded to H and 2 C (the one at 289.86 eV in r²SCAN, 1.39 and 1.40 Å from its heavy neighbours)", "eV": {"r²SCAN": -0.38, "RPBE": -0.5, "PBEsol": -0.28}, "initial-state_part_in_r²SCAN_eV": 2.39, "final-state_part_in_r²SCAN_eV": -2.77}], "in_r²SCAN": {"bader_charge_without_and_with_the_hole_e": [-0.08, -1.26], "species'_gain_of_bader_electrons_with_the_hole": 0.86, "range_of_the_like_atoms'_initial-state_shifts_from_this_one_eV": [-0.08, 0.01], "correction_for_the_hole's_images_already_included_eV": -0.01}}, {"line": "C 1s", "atom": "C3", "which_is": "C in aniline, bonded to H and 2 C, and to Co of the surface", "atoms_like_it_with_itself": 1, "bond_lengths_ang": {"H": [1.09], "C": [1.43, 1.44], "surface Co": [2.39]}, "height_over_the_clean_face's_outermost_heavy_atom_ang": 2.0, "binding_energy_eV": {"r²SCAN": 284.76, "RPBE": 284.75, "PBEsol": 284.84}, "shifts": [{"from": "free aniline's C bonded to H and 2 C (the one at 290.07 eV in r²SCAN, 1.39 and 1.39 Å from its heavy neighbours)", "eV": {"r²SCAN": -0.3, "RPBE": -0.43, "PBEsol": -0.2}, "initial-state_part_in_r²SCAN_eV": 2.7, "final-state_part_in_r²SCAN_eV": -3.0}], "in_r²SCAN": {"bader_charge_without_and_with_the_hole_e": [-0.2, -1.23], "species'_gain_of_bader_electrons_with_the_hole": 0.86, "correction_for_the_hole's_images_already_included_eV": 0.0}}, {"line": "C 1s", "atom": "C4", "which_is": "C in aniline, bonded to N and 2 C", "atoms_like_it_with_itself": 1, "bond_lengths_ang": {"N": [1.41], "C": [1.42, 1.43]}, "height_over_the_clean_face's_outermost_heavy_atom_ang": 2.2, "binding_energy_eV": {"r²SCAN": 285.9, "RPBE": 285.79, "PBEsol": 285.91}, "shifts": [{"from": "free aniline's C bonded to N and 2 C", "eV": {"r²SCAN": -0.42, "RPBE": -0.61, "PBEsol": -0.39}, "initial-state_part_in_r²SCAN_eV": 2.7, "final-state_part_in_r²SCAN_eV": -3.12}], "in_r²SCAN": {"bader_charge_without_and_with_the_hole_e": [0.25, -0.85], "species'_gain_of_bader_electrons_with_the_hole": 0.87, "correction_for_the_hole's_images_already_included_eV": 0.0}}, {"line": "C 1s", "atom": "C5", "which_is": "C in aniline, bonded to H and 2 C", "atoms_like_it_with_itself": 1, "bond_lengths_ang": {"H": [1.09], "C": [1.43, 1.44]}, "height_over_the_clean_face's_outermost_heavy_atom_ang": 2.0, "binding_energy_eV": {"r²SCAN": 284.75, "RPBE": 284.73, "PBEsol": 284.82}, "shifts": [{"from": "free aniline's C bonded to H and 2 C (the one at 290.08 eV in r²SCAN, 1.39 and 1.39 Å from its heavy neighbours)", "eV": {"r²SCAN": -0.32, "RPBE": -0.45, "PBEsol": -0.21}, "initial-state_part_in_r²SCAN_eV": 2.69, "final-state_part_in_r²SCAN_eV": -3.01}], "in_r²SCAN": {"bader_charge_without_and_with_the_hole_e": [-0.16, -1.23], "species'_gain_of_bader_electrons_with_the_hole": 0.85, "correction_for_the_hole's_images_already_included_eV": 0.0}}, {"line": "Co 2p3/2", "atom": "Co6", "which_is": "surface Co bonded to 9 Co, and to 2 C of the species", "atoms_like_it_with_itself": 1, "bond_lengths_ang": {"Co": "2.43 to 2.59", "species C": [2.04, 2.39]}, "height_over_the_clean_face's_outermost_heavy_atom_ang": 0.1, "doubt": "The atom has a moment, so its measured line is split by the hole's spin, and this is only about the mean of those parts.", "binding_energy_eV": {"r²SCAN": 778.34, "RPBE": 778.17, "PBEsol": 778.21}, "shifts": [{"from": "the substrate's own line", "eV": {"r²SCAN": -0.07, "RPBE": -0.13, "PBEsol": -0.14}, "initial-state_part_in_r²SCAN_eV": -0.1, "final-state_part_in_r²SCAN_eV": 0.03}], "in_r²SCAN": {"bader_charge_without_and_with_the_hole_e": [0.11, 0.0], "moment_without_and_with_the_hole_muB": [1.66, 0.37], "correction_for_the_hole's_images_already_included_eV": 0.0}}, {"line": "Co 2p3/2", "atom": "Co7", "which_is": "surface Co bonded to 9 Co, and to C of the species", "atoms_like_it_with_itself": 2, "bond_lengths_ang": {"Co": "2.43 to 2.59", "species C": [2.04]}, "height_over_the_clean_face's_outermost_heavy_atom_ang": 0.1, "doubt": "The atom has a moment, so its measured line is split by the hole's spin, and this is only about the mean of those parts.", "binding_energy_eV": {"r²SCAN": 778.34, "RPBE": 778.17, "PBEsol": 778.21}, "shifts": [{"from": "the substrate's own line", "eV": {"r²SCAN": -0.07, "RPBE": -0.13, "PBEsol": -0.14}, "initial-state_part_in_r²SCAN_eV": -0.1, "final-state_part_in_r²SCAN_eV": 0.03}], "in_r²SCAN": {"bader_charge_without_and_with_the_hole_e": [0.11, 0.0], "moment_without_and_with_the_hole_muB": [1.67, 0.38], "correction_for_the_hole's_images_already_included_eV": 0.0}}, {"line": "Co 2p3/2", "atom": "Co8", "which_is": "surface Co bonded to 9 Co, and to N of the species", "atoms_like_it_with_itself": 1, "bond_lengths_ang": {"Co": "2.43 to 2.55", "species N": [2.14]}, "height_over_the_clean_face's_outermost_heavy_atom_ang": 0.1, "doubt": "The atom has a moment, so its measured line is split by the hole's spin, and this is only about the mean of those parts.", "binding_energy_eV": {"r²SCAN": 778.33, "RPBE": 778.15, "PBEsol": 778.21}, "shifts": [{"from": "the substrate's own line", "eV": {"r²SCAN": -0.09, "RPBE": -0.15, "PBEsol": -0.14}, "initial-state_part_in_r²SCAN_eV": -0.13, "final-state_part_in_r²SCAN_eV": 0.04}], "in_r²SCAN": {"bader_charge_without_and_with_the_hole_e": [0.14, 0.02], "moment_without_and_with_the_hole_muB": [1.83, 0.52], "correction_for_the_hole's_images_already_included_eV": 0.0}}], "agreement_of_the_functionals": {"shifts_whose_sign_they_agree_on": 4, "shifts_whose_sign_they_disagree_on": 0, "other_shifts_within_0.1_eV_of_zero_in_one_or_more": 4, "their_mean_span": "0.17 eV, or 73% of the shifts' mean size"}, "clean_face's_top_atoms'_binding_energies_in_r²SCAN_eV": ["Co bonded to 9 Co, 0.0 Å deep: 778.28", "Co bonded to 12 Co, 1.9 Å deep: 778.47"], "structure": {"about": "In Å, with z along the outward normal. The atoms with lines are numbered, and the rest of the species and the slab's nearest atoms follow.", "cell_ang": [[9.853, 0.0, 0.0], [-4.927, 8.533, 0.0], [0.0, 0.0, 19.0]], "atoms": ["N1 0.00 0.00 0.00", "C2 1.23 -2.11 -0.11", "C3 -1.26 -3.52 -0.24", "C4 -0.01 -1.41 -0.10", "C5 1.20 -3.54 -0.23", "Co6 -1.33 -2.09 -2.15", "Co7 1.27 -2.09 -2.15", "Co8 -0.02 0.11 -2.14", "C -0.04 -4.26 -0.13", "C -1.27 -2.08 -0.11", "H -0.83 0.41 0.40", "H 0.85 0.40 0.38", "H 2.12 -1.62 0.27", "H 2.12 -4.08 0.02", "H -0.04 -5.28 0.24", "H -2.19 -4.04 0.01", "H -2.15 -1.58 0.27", "Co -0.03 -4.28 -2.14", "Co -2.52 -4.24 -2.23", "Co 2.46 -4.25 -2.23", "Co -3.75 -2.09 -2.30", "Co -1.27 2.19 -2.30", "Co 3.69 -2.09 -2.29", "Co 1.21 2.19 -2.29", "Co -2.48 -1.39 -4.19", "Co -0.03 -1.38 -4.10", "Co 1.18 -3.51 -4.14", "Co 2.41 -1.39 -4.19", "Co -1.25 -3.51 -4.15", "Co -2.52 0.05 -2.31", "Co 1.18 0.75 -4.18", "Co 2.46 0.05 -2.31", "Co -1.25 0.75 -4.19", "Co 3.66 2.14 -2.29", "Co -3.72 2.14 -2.29", "Co 3.65 -3.52 -4.19", "Co -3.73 -3.52 -4.19", "Co -0.04 2.89 -4.21"]}, "run_times": ["the ground state of a slab in VASP, in PBEsol and then RPBE and then r²SCAN (78 atoms): 6,007 s on 16 vCPUs (AMD EPYC).", "a core hole of a slab in VASP, in PBEsol and then RPBE and then r²SCAN, 8 runs (78 atoms): 4,031 to 9,534 s each on 16 vCPUs (AMD EPYC, Intel Xeon)."]}